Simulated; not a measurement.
{"property": "segregation of a dopant, solute or vacancy to a planar fault", "host": "Hf", "host_structure": "hcp", "fault": "I2 stacking fault on (0 0 0 1)", "guest": "Pd on a site of Hf", "series": ["Guests on sites of Hf at the I2 stacking fault on (0 0 0 1) in hcp Hf"], "definition": "A segregation energy is that of the cell with the guest at a site, less that with it at the reference, 11.4 Å from the fault's middle. A negative one means that the fault binds the guest.", "method": "r²SCAN, with plane waves and PAW, in a fixed periodic cell of 120 sites, in which the faults lie 25 Å apart and the guest 11.1 Å from its images. The learned potential PET-MAD, which knows no charge, relaxed 12 starts, with the guest or its neighbours pushed off each site. r²SCAN relaxed every atom, from each ideal site, keeping each start's symmetry. The plane waves faded out smoothly about a cutoff of 390 eV, with Gaussian smearing of 0.2 eV, and energies are taken to zero width. It was relaxed on 3×3×1 k-points, and its energy is on 6×6×2. The DFT code's search for lower electronic states ran on each final structure, on the coarser mesh, and included magnetic ones. PBEsol and RPBE repeated the main sites as single points on r²SCAN's structures, at 360 and 360 eV. The structures were scaled by 0.989 for PBEsol and 1.012 for RPBE, which brings the pure host to that functional's own volume. There is no spin–orbit coupling, and no vibration or temperature. Neighbours are listed out to 3.81 Å, or to 1.22 times the nearest one's distance if that is more.", "known_errors": "No segregation energy has been checked directly. The changes that they imply in an intrinsic fault's energy missed their check against four measured alloys of Cu and Ag, with 5 to 10% of solute: all fell, as measured, but the median error was 75% (8 mJ/m²), and the three of Cu fell too far. Wider or longer cells, or denser k-meshes, moved the energies of ten substitutional solutes in nonmagnetic elemental metals by 0.005 eV (5%) on average, and at most by 0.02. Larger cells weren't tried in compounds. A search with three times the starts and no symmetry changed one of 13 cases drawn at random, none of them an interstitial, by over 0.01 eV. That was Ni in TiN, by 0.06, which can leave its site in several directions. A metal's expansion is an estimate, corrected by the finer mesh's stress and a guessed stiffness, and can differ by 0.05 Å from its relaxed structure's.", "segregation_energy_on_the_site_nearest_the_fault's_middle_eV": {"r2SCAN": -0.186, "PBEsol": -0.138, "RPBE": -0.172}, "agreement": "The methods agree on the sign. They span 0.048, or 29% of their mean size.", "lowest_site_near_the_fault": {"height_ang": -3.83, "segregation_energy_eV": {"r2SCAN": -0.223, "PBEsol": -0.203, "RPBE": -0.178}}, "sites": [{"height_ang": -1.28, "segregation_energy_eV": {"r2SCAN": -0.186, "PBEsol": -0.138, "RPBE": -0.172}, "r2SCAN": {"without_the_guest": {"stacking": "cubic", "neighbours_ang": "3 Hf at 3.144, 3 Hf at 3.160, 6 Hf at 3.199"}, "neighbours_ang": "2 Hf at 3.058, 1 Hf at 3.063, 3 Hf at 3.188, 6 Hf at 3.201", "move_off_the_site_ang": 0.1, "segregation_on_the_coarser_mesh_eV": -0.135}}, {"height_ang": -3.83, "segregation_energy_eV": {"r2SCAN": -0.223, "PBEsol": -0.203, "RPBE": -0.178}, "r2SCAN": {"without_the_guest": {"stacking": "hexagonal", "neighbours_ang": "3 Hf at 3.137, 3 Hf at 3.144, 6 Hf at 3.199"}, "neighbours_ang": "3 Hf at 3.000, 3 Hf at 3.152, 6 Hf at 3.198", "move_off_the_site_ang": 0.11, "segregation_on_the_coarser_mesh_eV": -0.196}}, {"height_ang": -8.88, "segregation_energy_eV": {"r2SCAN": -0.001}, "r2SCAN": {"without_the_guest": {"stacking": "hexagonal", "neighbours_ang": "3 Hf at 3.123, 3 Hf at 3.130, 6 Hf at 3.199"}, "neighbours_ang": "3 Hf at 3.063, 3 Hf at 3.077, 6 Hf at 3.183", "move_off_the_site_ang": 0.0, "segregation_on_the_coarser_mesh_eV": -0.006}}, {"height_ang": -11.41, "role": "the reference", "stands_at_eV": 0.0, "r2SCAN": {"without_the_guest": {"stacking": "hexagonal", "neighbours_ang": "3 Hf at 3.125, 3 Hf at 3.130, 6 Hf at 3.199"}, "neighbours_ang": "3 Hf at 3.066, 3 Hf at 3.074, 6 Hf at 3.181", "move_off_the_site_ang": 0.01}}], "change_in_the_fault's_energy_for_each_percent_of_those_sites_mJ_per_m2": {"about": "It's an estimate for dilute guests spread at random, with no segregation. One part sums the energies on the 4 atomic planes of Hf nearest the fault, and is uncertain by about 0.4, from the reference alone. The other is from the fault's own stress, as each per cent changes the lattice by −0.138%, taken as alike along all axes.", "r2SCAN": -16.2, "its_parts": {"from_the_sites": -14.8, "from_the_lattice": -1.4}}, "relaxation_volume_at_the_reference_from_the_cell's_pressure_r2SCAN_ang3": -9.3, "clean_fault_r2SCAN": {"energy_mJ_per_m2": 346, "expansion_along_the_normal_ang": 0.1, "volume_for_each_site_ang3": 22.45}, "perfect_crystal_r2SCAN": {"space_group": "P6_3/mmc (194)", "unstrained_cell_to_which_the_indices_refer": {"a_ang": 3.198, "b_ang": 3.198, "c_ang": 5.047, "alpha": 90.0, "beta": 90.0, "gamma": 120.0}, "bulk_modulus_at_fixed_shape_and_sites_GPa": 110}, "structures_r2SCAN": {"about": "The atoms are those nearest the guest, in Å from it, with z along the fault's normal.", "cell_ang": [[9.596, -5.54, 0.0], [0.0, 11.08, 0.0], [-1.599, -0.923, 25.337]], "at_a_height_of_-1.28_ang": ["Pd 0.000 0.000 0.000", "Hf 0.003 -1.841 2.441", "Hf -1.593 0.923 2.441", "Hf 1.601 0.925 2.441", "Hf -1.561 -0.901 -2.627", "Hf 1.566 -0.901 -2.628", "Hf 0.002 1.807 -2.628", "Hf -1.595 -2.771 -0.118", "Hf -3.198 0.004 -0.118", "Hf 1.603 2.769 -0.116", "Hf 3.199 0.004 -0.116", "Hf 1.599 -2.773 -0.117", "Hf -1.602 2.771 -0.117", "Hf -3.235 -1.868 2.475", "Hf 3.241 -1.867 2.475", "Hf 0.003 3.740 2.475", "Hf 0.003 -3.718 -2.665", "Hf -3.219 1.861 -2.665", "Hf 3.224 1.862 -2.666", "Hf 0.001 0.001 -5.117", "Hf -1.594 -0.920 4.954", "Hf 1.597 -0.919 4.956", "Hf 0.002 1.842 4.956", "Hf -1.597 -4.576 2.443", "Hf -4.762 0.905 2.443", "Hf 1.605 -4.577 2.442", "Hf -3.162 3.678 2.442", "Hf 3.194 -3.681 -2.630", "Hf -1.591 4.606 -2.630", "Hf 4.787 -0.921 -2.630"], "at_the_reference": ["Pd 0.000 0.000 0.000", "Hf -1.572 -0.908 2.471", "Hf 1.572 -0.908 2.472", "Hf 0.000 1.815 2.472", "Hf -1.571 -0.907 -2.481", "Hf 1.570 -0.908 -2.482", "Hf -0.001 1.813 -2.482", "Hf 1.638 2.725 -0.010", "Hf 3.179 0.056 -0.010", "Hf -1.541 -2.784 -0.010", "Hf 1.539 -2.785 -0.010", "Hf -3.182 0.057 -0.010", "Hf -1.643 2.725 -0.010", "Hf 3.222 1.860 2.528", "Hf 0.000 -3.720 2.529", "Hf -3.221 1.860 2.529", "Hf 3.220 1.859 -2.541", "Hf 0.000 -3.720 -2.542", "Hf -3.222 1.860 -2.542", "Hf -0.002 -0.001 4.947", "Hf -0.002 -0.001 -4.967", "Hf -4.781 -0.907 2.507", "Hf -3.176 -3.687 2.507", "Hf 3.176 -3.687 2.507", "Hf -1.605 4.594 2.507", "Hf 4.780 -0.907 -2.518", "Hf 1.604 4.594 -2.518", "Hf 3.175 -3.687 -2.518", "Hf -1.605 4.593 -2.518", "Hf -0.002 5.502 -0.010"]}, "run_times": ["r²SCAN relaxation of the perfect crystal, in the DFT code (2 atoms): 20 s on 8 vCPUs (AMD EPYC).", "r²SCAN relaxation of a fault, with single points of it and of the perfect crystal, in the DFT code (10 atoms): 717 s on 16 vCPUs (Intel Xeon).", "a search of a guest's sites and forms on the learned potential PET-MAD (120 atoms): 28 s on 16 vCPUs (AMD EPYC).", "r²SCAN runs of the wide cell without a guest, in the DFT code, 2 runs (120 atoms): 337 to 1,050 s each on 16 vCPUs (Intel Xeon, Intel Xeon 6975P-C).", "r²SCAN relaxation and single point of a guest at one site, in the DFT code, 2 runs (120 atoms): 67 to 69 s each on one H100.", "r²SCAN relaxation and single point of a guest at one site, in the DFT code, 2 runs (120 atoms): 2,479 to 4,548 s each on 32 vCPUs (Intel Xeon).", "PBEsol search for the perfect crystal's volume, in the DFT code (2 atoms): 12 s on 8 vCPUs (Intel Xeon).", "PBEsol single points on r²SCAN's structures, in the DFT code, 3 runs (120 atoms): 36 to 37 s each on one H100.", "RPBE search for the perfect crystal's volume, in the DFT code (2 atoms): 15 s on 8 vCPUs (Intel Xeon).", "RPBE single points on r²SCAN's structures, in the DFT code, 3 runs (120 atoms): 38 to 42 s each on one H100."]}